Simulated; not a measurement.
{"formula": "La3InTe2", "space_group": "Immm", "property": "Bader charges", "method": {"name": "r²SCAN+rVV10, with Bader's analysis of the density", "program": "our DFT code", "known_error": "In our tests on over 100 crystals, our DFT code's and VASP's mean charges of an element differed by 0.01 e in the median, and by about 0.3 e at most, in perchlorates, where our DFT code's match a calculation with all the electrons."}, "notes": ["A Bader charge is not an oxidation state: in a salt it's usually smaller, and in an alloy it also counts how the atoms share the space.", "Our own script averages the atoms' charges, and gives any maximum of the density on a bond between two like atoms of a non-metal or metalloid to those atoms.", "Electrons between the atoms, as in an electride, count as an atom's unless the density has a maximum there.", "The values leave out spin–orbit coupling."], "values": {"mean_charges_e": {"La": 1.47, "In": -1.62, "Te": -1.4}, "mean_basin_volumes_Å3": {"La": 25.5, "In": 44.1, "Te": 42.7}}, "structure": {"cell": {"a": 4.497, "b": 6.496, "c": 14.111}, "sites": [["La", "2a", 0, 0, 0], ["La", "4i", 0, 0, 0.3338], ["In", "2d", 0.5, 0, 0.5], ["Te", "4j", 0.5, 0, 0.1677]], "relaxed_in": "r²SCAN+rVV10", "starting_structure": "a calculated one from the Alexandria database"}, "ground_state": {"method": "r²SCAN+rVV10", "program": "our DFT code", "energy_above_hull_meV_per_atom": 26, "magnetic_order": "none"}, "run_times": {"this_property": ["Our DFT code, r²SCAN+rVV10 single point with Bader charges (6 atoms, 480 k-points): 40 s on 4 vCPUs (AMD EPYC)."]}}